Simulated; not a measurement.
{"formula": "OsAl", "space_group": "Pm-3m", "property": "Mössbauer parameters", "of": {"nucleus": "189Os"}, "method": {"name": "r²SCAN", "program": "dft", "known_error": "In our tests its isomer shifts missed 5 measured ones by 0.18 mm/s on average, of a range of 5.3."}, "notes": ["The parameters are for atoms at rest. They are calculated with harder PAW data than usual. Velocities are for the γ ray of 36.2 keV.", "The isomer shift is against a source of ¹⁸⁹Ir, from the density at the nucleus by a straight line that is fitted to the measured shifts of 5 sites. So few sites, none of them in an alloy, make the known error itself unsure, and three of them are complex ions, which we calculated in salts of our own choice.", "The values leave out spin–orbit coupling."], "structure": {"cell": {"a": 2.997}, "sites": [["Os", "1a", 0, 0, 0], ["Al", "1b", 0.5, 0.5, 0.5]], "relaxed_in": "r²SCAN", "starting_structure": "a calculated one from the Materials Project"}, "values": {"sites": {"Os": {"isomer_shift_mm_per_s": 0.3, "quadrupole_coupling_mm_per_s": 0}}}, "ground_state": {"method": "r²SCAN", "program": "dft", "energy_above_hull_meV_per_atom": 30, "magnetic_order": "none"}, "notes_on_the_results": {"notes": ["By Löwdin's projections, Os's d orbitals hold 7.29 electrons. These counts move charge from anions to cations, so they compare only between sites with like neighbours, and to about 0.03 electron."]}, "run_times": {"this_property": ["r²SCAN single point with electric field gradients, 2 runs (2 atoms, 800 eV cutoff): 11 s (13,718 k-points) and 22 s (35,152 k-points) on 4 vCPUs (AMD EPYC).", "r²SCAN single point (2 atoms, 8,788 k-points): 3 s on 4 vCPUs (AMD EPYC).", "Together these used 2.4 vCPU-minutes."]}}